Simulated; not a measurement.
{"formula": "Na2Am(CO3)(PO4)", "space_group": "P2_1/m", "property": "relaxed structure and formation energy", "method": {"name": "r²SCAN", "program": "dft", "known_error": "On compounds of Pa to Cm in our tests, with or without rVV10, it missed over 50 measured formation enthalpies by 0.07 to 0.08 eV per atom and 147 volumes by 2.2% on average."}, "notes": ["DFT took every step of the relaxation. No distortion of lower symmetry was looked for, except any that an order of spins or orbitals brings, so the crystal may be unstable against one.", "The values with spin–orbit coupling rest on a further run, with no atom moved and the spins started along c. All the others leave it out. With Pa to Cm we haven't tested the coupling's effect on the formation energy against measurement, and it can differ much between functionals and between programs.", "The hull is built from a list of measured and predicted phases of these elements, in the same method. Most of those were relaxed by a learned potential and then loosely by DFT, which in a few left the potential's cell as it was.", "In our tests the cohesive energies of Th to Cm missed by up to 1 eV per atom.", "The density takes Am's mass number as 243.", "A label such as O1 counts that element's sites, in the structure's order.", "Our list of phases has no other structure of this formula, so none was compared.", "Nearly all the compounds of Am from which the hull is built are copies of like elements' compounds, so a missing competing phase is likelier than usual.", "A partly filled 5f shell has several states in r²SCAN, and a calculation can end in one that is up to 0.1 eV per atom above the lowest, with another gap and another ranking of the magnetic orders. In our tests against measurement, r²SCAN bound trivalent americium too weakly, by about 0.8 eV for each Am atom, and tetravalent by 0.4. So it can make americium divalent where it really isn't.", "The moments on americium are the spins alone, without the orbital moment. In trivalent americium, the usual kind, the orbital moment cancels the spin, so americium may really have no moment.", "Americium has no stable isotope, so this crystal is radioactive.", "Its two gaps alone don't show whether spin–orbit coupling has inverted the bands.", "With spin–orbit coupling a gap in r²SCAN is usually too narrow, unless the bands are inverted, so it needn't be nearer the real one than the gap without.", "r²SCAN can choose the wrong magnetic order, or give one to a crystal that really has none."], "caution": "Some of these results are doubtful; see the notes after them.", "structure": {"cell": {"a": 5.16, "b": 7.063, "c": 9.276, "beta": 89.67}, "sites": [["Na", "4f", 0.2475, 0.0078, 0.2035], ["Am", "2e", 0.2231, 0.25, 0.5984], ["C", "2e", 0.245, 0.25, 0.9047], ["P", "2e", 0.7223, 0.25, 0.4053], ["O", "2e", 0.0282, 0.25, 0.8332], ["O", "2e", 0.2536, 0.25, 0.0392], ["O", "2e", 0.4323, 0.25, 0.3644], ["O", "2e", 0.4517, 0.25, 0.823], ["O", "2e", 0.7212, 0.25, 0.5737], ["O", "4f", 0.1328, 0.5738, 0.6475]], "relaxed_in": "r²SCAN", "before_relaxation": {"source": "a guess, made by putting other elements into another crystal's structure, with its cell estimated from like compounds, by learned potentials and a fit to DFT's volumes", "space_group": "P2_1/m", "cell": {"a": 5.148, "b": 7.05, "c": 9.332, "beta": 90.86}, "sites": [["Na", "4f", 0.2286, 0.0053, 0.2057], ["Am", "2e", 0.2359, 0.25, 0.6228], ["C", "2e", 0.269, 0.25, 0.9235], ["P", "2e", 0.7068, 0.25, 0.4129], ["O", "2e", 0.0428, 0.25, 0.8595], ["O", "2e", 0.2989, 0.25, 0.0573], ["O", "2e", 0.4088, 0.25, 0.3891], ["O", "2e", 0.4685, 0.25, 0.8366], ["O", "2e", 0.7493, 0.25, 0.5798], ["O", "4f", 0.1681, 0.5714, 0.6495]]}}, "values": {"formation_energy_eV_per_atom": -2.402, "energy_above_hull_meV_per_atom": 36, "cohesive_energy_eV_per_atom": 5.35, "band_gap_eV": 0.55, "gap_is_direct": false, "least_direct_gap_eV": 0.62, "density_g_per_cm3": 4.36, "volume_Å3_per_atom": 14.09, "magnetic_order": "ferromagnetic", "kind_of_order_is_decided_in_this_method": false, "net_moment_μB_per_formula_unit": 6.0, "formation_energy_with_spin_orbit_eV_per_atom": -2.405, "band_gap_with_spin_orbit_eV": 0.29, "dimensions_of_bonding": 3, "is_polar": false, "nearest_neighbours_Å": {"C–O": 1.25, "P–O": 1.53, "Na–O": 2.29, "Am–O": 2.38}, "neighbours": {"Na": "6 O at 2.29 to 2.76 Å", "Am": "7 O at 2.38 to 2.60 Å [2 more O at 3.19 Å]", "C": "3 O (1 at 1.25 and 2 at 1.30 Å)", "P": "4 O (2 at 1.53, 1 at 1.55 and 1 at 1.56 Å)", "O1 and O4": "1 C at 1.30 Å, 2 Na at 2.34 to 2.40 Å and 1 Am at 2.39 to 2.40 Å", "O2": "1 C at 1.25 Å and 2 Na at 2.29 Å", "O3": "1 P at 1.55 Å, 1 Am at 2.42 Å and 2 Na at 2.47 Å", "O5": "1 P at 1.56 Å, 2 Am at 2.58 and 2.60 Å and 2 Na at 2.76 Å", "O6": "1 P at 1.53 Å, 1 Am at 2.38 Å and 1 Na at 2.44 Å"}, "shortest_distances_of_other_pairs_Å": {"Am–C": 2.84, "Na–Na": 3.42, "Na–Am": 3.54}, "lowest_mixture_of_other_formulas": [{"formula": "AmPO4", "space_group": "P2_1/c", "share_of_atoms": 0.5, "formation_energy_eV_per_atom": -2.998, "structure_is_by_analogy": true}, {"formula": "Na2CO3", "space_group": "P2_1/c", "share_of_atoms": 0.5, "formation_energy_eV_per_atom": -1.877, "structure_is_by_analogy": true}], "energy_above_that_mixture_meV_per_atom": 36}, "notes_on_the_results": {"notes": ["Through its 6 O, Na shares faces with 1 Na and 1 Am, edges with 1 Na and 1 Am, and corners with 1 Am, 3 C and 3 P. Through its 7 O, Am shares faces with 2 Na, edges with 2 Na, 1 C and 1 P, and corners with 2 Na, 2 Am and 3 P. Through its 3 O, C shares an edge with 1 Am, and corners with 6 Na. Through its 4 O, P shares an edge with 1 Am, and corners with 6 Na and 3 Am.", "The formation energy is relative to bcc Na, distorted double hcp Am (antiferromagnetic in r²SCAN, unlike the real metal), graphite, black P (measured enthalpies usually start from red P or else from white P, which lies higher) and O₂ molecules.", "The magnetic order is undecided, since the lowest states are too close to rank with confidence.", "The band gap is indirect, from Γ to the zone-boundary point k = (0.5, 0, 0.5). Both edges of the gap belong to the majority spin. The least direct gap within one spin lies at the zone-boundary point k = (0.5, 0, 0.5). r²SCAN puts the filled 5f levels of americium too high and the empty ones too low, so the real gap may be much wider than r²SCAN's, as it was by 1.5 to 2 eV in our tests of three dioxides. Here k is in the reciprocal axes of the conventional cell."]}, "run_times": {"relaxation_and_ground_state": ["r²SCAN single point, 19 runs (spin-polarised): from 18 s (24 atoms, 36 k-points, light settings) to 2.1 min (48 atoms, 60 k-points) on 16 vCPUs (Intel Xeon), summing to 16 min.", "r²SCAN relaxation (24 atoms, 60 k-points, spin-polarised, 11 steps): 4.3 min on 16 vCPUs (Intel Xeon).", "r²SCAN single point with band energies, 4 runs (24 atoms, spin-polarised): from 42 s (36 k-points, bands at 18 k-points) to 90 s (120 k-points, bands at 133 k-points) on 16 vCPUs (Intel Xeon), summing to 4.7 min.", "r²SCAN+SOC single point with band energies, 2 runs (24 atoms, 36 k-points): 5.0 min (bands at 18 k-points) and 19 min (with a search for the band edges over many further k-points) on 16 vCPUs (Intel Xeon).", "Together these used 13 vCPU-hours."]}}